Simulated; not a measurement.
{"formula": "YPtSb", "space_group": "F-43m", "property": "doping limits", "method": {"name": "r²SCAN supercells of the charged native defects, at one k-point, corrected for their size, and set against HSE06's band edges", "program": "VASP 6.6.1, with our DFT code for the band edges and the permittivity, and pydefect 0.10.1 for the correction", "known_error": "Where two crystals' limits differed by 0.75 eV or more, the one with the lower value had reached the higher measured carrier density in 26 of 26 p-type pairs, mostly against three oxides, and 36 of 47 n-type ones, and in wide gaps the limits can be too hopeful by 0.7 eV or more."}, "notes": ["A limit is the Fermi level at which the first of these native defects costs nothing, and says nothing of whether a dopant dissolves or is shallow.", "The remaining notes are on the crystal's structure and ground state.", "The ground state's two gaps alone don't show whether spin–orbit coupling has inverted the bands.", "With spin–orbit coupling a gap in r²SCAN is usually too narrow, unless the bands are inverted, so it needn't be nearer the real one than the gap without."], "caution": "The crystal's structure or ground state is in some doubt; see the notes after the results.", "structure": {"cell": {"a": 6.585}, "sites": [["Y", "4a", 0, 0, 0], ["Pt", "4c", 0.25, 0.25, 0.25], ["Sb", "4b", 0.5, 0.5, 0.5]], "relaxed_in": "r²SCAN", "starting_structure": "a measured one from the Crystallography Open Database"}, "values": {"host_band_gap_eV": 0.79, "p_type_limit_above_valence_band_eV": -1.41, "n_type_limit_below_conduction_band_eV": -0.55, "growth_for_these_limits": "the best for each doping"}, "ground_state": {"method": "r²SCAN", "program": "our DFT code", "energy_above_hull_meV_per_atom": 0, "magnetic_order": "none"}, "notes_on_the_results": {"notes": ["The limits are from vacancies of Y, Pt and Sb; interstitial Y, Pt and Sb; the antisites Y on Pt, Y on Sb, Pt on Y, Pt on Sb, Sb on Y and Sb on Pt. Net charges are in brackets, with any spin. The elements' usual charges are no guide here, so each is taken with its electrons paired at growing charges of both signs, up to one that is too great for it, and beyond 4 only as far as its ions' full charges lead. One that involves only Y keeps its usual charge, though. Unpaired electrons are tried where one of those states has a level for them. A listed state needn't be the defect's stable one anywhere in the gap, and at a high charge may include carriers that the host traps beside it. A defect that rebuilds its bonds in a way that wasn't calculated may cost less, which would make a limit too hopeful. The supercell has 48 atoms, and its images lie 11.4 Å apart. There, at one mean-value k-point, away from Γ, VASP relaxed 130 defect structures with PBEsol, and then, with r²SCAN, each defect's best at each charge that it held. A relaxation stops, often at its first step in the second functional, once it is predicted to gain under 4 meV more in the first or 8 meV in the second, and that gain is counted. One that runs out of steps may have up to 50 meV left. The size correction (after Kumagai and Oba) uses a static permittivity of 19.3. Across a direct gap of only 0.46 eV that permittivity may be too large, and so the correction too small.", "Aligned by the mean electrostatic potential, HSE06's valence-band top lies 0.14 eV below r²SCAN's, and its conduction-band bottom 0.21 eV above r²SCAN's, whose gap is 0.44 eV with the supercell's settings. These values leave out spin–orbit coupling, which narrows the ground state's gap by 0.21 eV. The chemical potentials are bounded by the crystal's competing phases, calculated in our DFT code with r²SCAN at 0 K. Any lower form of its own formula is ignored.", "p-type limit: −1.41 eV, counted from the valence-band top into the gap, and so inside the band. Only with the Fermi level there would interstitial Y (3+), interstitial Pt (4+) and Sb on Pt (4+, spin 1/2) cost nothing. This is in the growth that favours p-type doping most, with chemical potentials, counted from the elements at 0 K, of −2.62 eV for Y, −1.08 eV for Pt and −0.37 eV for Sb.", "In that growth, with the Fermi level at the valence-band top, the formation energies, in the order in which the donors would pin it, are 4.23 eV for interstitial Y (3+), 5.64 eV for interstitial Pt (4+), 5.64 eV for Sb on Pt (4+, spin 1/2), 4.64 eV for interstitial Pt (3+, spin 1/2), 4.75 eV for interstitial Sb (3+), 4.93 eV for Sb on Pt (3+, spin 1), 5.49 eV for the Sb vacancy (3+), 5.49 eV for Pt on Y (3+), 7.44 eV for Y on Sb (4+), 3.79 eV for interstitial Pt (2+), 6.43 eV for Y on Sb (3+, spin 1/2), 4.46 eV for the Sb vacancy (2+, spin 1/2), 4.47 eV for Sb on Pt (2+, spin 1/2), 4.77 eV for Pt on Y (2+, spin 1/2), 7.36 eV for Y on Pt (3+), 4.98 eV for interstitial Sb (2+, spin 1/2), 5.66 eV for Y on Sb (2+), 3.12 eV for interstitial Pt (+, spin 1/2), 7.17 eV for Y on Pt (2+, spin 1/2), 3.76 eV for the Sb vacancy (+), 3.92 eV for Pt on Sb (+), 4.06 eV for Pt on Y (+), 4.50 eV for Sb on Pt (+), 4.81 eV for interstitial Sb (+), 5.31 eV for Y on Sb (+, spin 1/2) and 7.16 eV for Y on Pt (+, spin 1). Where a defect costs more at a greater charge, by these energies it never takes that charge with the Fermi level in the gap. Interstitial Y (3+) has 4 Sb at 2.93 Å, 4 Y at 3.05 Å and 6 Pt at 3.22 Å.", "n-type limit: −0.55 eV, counted from the conduction-band bottom into the gap, and so inside the band. Only with the Fermi level there would the Y vacancy (3−) and Pt on Sb (4−, spin 1/2) cost nothing. This is in the growth that favours n-type doping most, with chemical potentials, counted from the elements at 0 K, of −1.45 eV for Y, −1.27 eV for Pt and −1.35 eV for Sb, in equilibrium with solid YSb from the Materials Project.", "In that growth, with the Fermi level at the conduction-band bottom, the formation energies, in the order in which the acceptors would pin it, are 1.65 eV for the Y vacancy (3−), 2.20 eV for Pt on Sb (4−, spin 1/2), 1.67 eV for Pt on Sb (3−), 1.28 eV for Pt on Sb (2−, spin 3/2), 1.58 eV for Y on Sb (2−), 3.66 eV for the Sb vacancy (4−, spin 1/2), 2.96 eV for the Sb vacancy (3−, spin 1), 2.97 eV for Pt on Y (3−), 2.40 eV for the Y vacancy (2−, spin 1/2), 2.69 eV for the Sb vacancy (2−, spin 3/2), 2.88 eV for interstitial Pt (2−), 1.61 eV for Pt on Sb (−), 3.44 eV for Pt on Y (2−, spin 1/2), 6.24 eV for Y on Pt (3−, spin 1), 2.20 eV for Y on Sb (−, spin 1/2), 5.35 eV for Y on Pt (2−, spin 1/2), 2.71 eV for the Sb vacancy (−, spin 1), 2.86 eV for interstitial Pt (−, spin 1/2), 4.10 eV for Pt on Y (−), 5.16 eV for Sb on Pt (−), 5.35 eV for Y on Pt (−) and 6.06 eV for interstitial Sb (−). Where a defect costs more at a greater charge, by these energies it never takes that charge with the Fermi level in the gap. Around the Y vacancy (3−), its 4 nearest Pt (at first 2.85 Å away) move about 0.1 Å outwards, and its 6 nearest Sb (at first 3.29 Å away) move about 0.1 Å inwards.", "The Pt vacancy (2+), the Pt vacancy (+), Y on Sb (6+), Y on Sb (5+), Pt on Sb (3+), Pt on Sb (2+), Sb on Y (2+) and Sb on Y (+) are left out, since each doesn't hold that charge here, and takes electrons from the valence band or from distant atoms. The Pt vacancy (2−), the Pt vacancy (−), interstitial Pt (4−), interstitial Pt (3−), interstitial Sb (3−), interstitial Sb (2−), Y on Sb (4−), Y on Sb (3−), Sb on Y (2−), Sb on Y (−), Sb on Pt (3−) and Sb on Pt (2−) are left out, since each doesn't hold that charge here, and gives electrons to the conduction band or to distant atoms. Whether a defect holds a charge was tested only in PBEsol or r²SCAN, so a state that is left out might be held with the Fermi level between r²SCAN's band edge and HSE06's. Both limits lie beyond r²SCAN's own band edges, so such a state could pin the Fermi level sooner. A hole or an electron in a wide orbital that is made of a band's own states is taken to move with that band's edge from r²SCAN to HSE06. The formation energies above include that change, which is 0.56 eV for the Sb vacancy (3+), 0.28 eV for the Sb vacancy (2+, spin 1/2), 0.28 eV for interstitial Pt (2+), 0.56 eV for interstitial Pt (4+), 0.42 eV for interstitial Pt (3+, spin 1/2), 0.14 eV for interstitial Pt (+, spin 1/2), 0.21 eV for interstitial Sb (2+, spin 1/2), 0.56 eV for Y on Sb (2+), 0.85 eV for Y on Sb (4+), 0.71 eV for Y on Sb (3+, spin 1/2), 0.42 eV for Y on Sb (+, spin 1/2), 0.56 eV for Pt on Y (+), 0.85 eV for Pt on Y (3+), 0.71 eV for Pt on Y (2+, spin 1/2), 0.85 eV for Pt on Sb (+), 0.28 eV for Sb on Pt (4+, spin 1/2), 0.14 eV for the Y vacancy (2−, spin 1/2), 0.21 eV for the Sb vacancy (−, spin 1), 0.62 eV for the Sb vacancy (3−, spin 1), 0.41 eV for the Sb vacancy (2−, spin 3/2), 1.03 eV for the Sb vacancy (4−, spin 1/2), 0.41 eV for interstitial Pt (2−), 0.21 eV for interstitial Pt (−, spin 1/2), 0.62 eV for Y on Pt (3−, spin 1), 0.14 eV for Y on Sb (−, spin 1/2), 0.28 eV for Pt on Y (−), 0.14 eV for Pt on Y (2−, spin 1/2), 0.41 eV for Pt on Sb (3−) and 0.82 eV for Pt on Sb (4−, spin 1/2). Far inside a band, a charge state that wasn't calculated can form first. So may one that the defect doesn't hold at the band's edge. Such a limit can therefore be too hopeful, by up to about 1 eV.", "The remaining notes are on the crystal's structure and ground state.", "Without spin–orbit coupling, a narrow gap in r²SCAN of a compound of Sb, Te, Hg or Tl can be too wide as well as too narrow."]}, "run_times": {"this_property": ["Our DFT code, r²SCAN single point (3 atoms, 5×5×5 k-mesh): 6 s on 4 vCPUs (AMD EPYC).", "Our DFT code, HSE06 single point (3 atoms, 6×6×6 k-mesh): 9 s on 16 vCPUs (AMD EPYC).", "Our DFT code, r²SCAN single point with band energies (3 atoms, 7×7×7 k-mesh, bands at 4 k-points): 5 s on 4 vCPUs (AMD EPYC).", "Our DFT code, r²SCAN DFPT Γ-point phonons, permittivity and Born charges with their ground state (3 atoms, 8×8×8 k-mesh, further k-points of its own for the field's response): 38 s on 4 vCPUs (AMD EPYC).", "pydefect, finite-size charge corrections, 196 runs: 1 to 3 s each on 4 vCPUs, summing to 6.9 min.", "Its runs, timed or not, include those on the perfect crystal, and any on an element, but not those behind its hull of competing phases."]}}